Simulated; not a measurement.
{"formula": "Ca3ZnAl4O10", "space_group": "Pca2_1", "property": "refractive index and optical absorption", "method": {"name": "r²SCAN by independent particles, moved to HSE06's gap, without excitons, local fields, phonons or spin–orbit coupling", "program": "dft", "known_error": "In our tests on 54 crystals with direct gaps over 1.2 eV, it missed the refractive index measured below the gap by 3% on average, while Abbe numbers were about a quarter too high, and absorption near the edge was often only half the measured."}, "notes": ["The remaining notes are on the crystal's structure and ground state.", "The gap in r²SCAN is typically 20 to 30% too narrow, by our tests."], "structure": {"cell": {"a": 16.749, "b": 5.124, "c": 10.688}, "sites": [["Ca", "4a", 0.1059, 0.2094, 0], ["Ca", "4a", 0.1096, 0.2089, 0.3517], ["Ca", "4a", 0.2087, 0.2294, 0.6612], ["Zn", "4a", 0.0797, 0.6485, 0.5221], ["Al", "4a", 0.0302, 0.1361, 0.6748], ["Al", "4a", 0.0754, 0.6338, 0.8207], ["Al", "4a", 0.1646, 0.764, 0.1718], ["Al", "4a", 0.248, 0.7038, 0.9209], ["O", "4a", 0.0045, 0.5098, 0.9235], ["O", "4a", 0.0579, 0.4666, 0.6806], ["O", "4a", 0.0716, 0.9293, 0.1721], ["O", "4a", 0.0719, 0.9749, 0.8078], ["O", "4a", 0.0851, 0.0151, 0.5471], ["O", "4a", 0.1656, 0.4272, 0.1715], ["O", "4a", 0.1697, 0.5087, 0.8622], ["O", "4a", 0.181, 0.4854, 0.4799], ["O", "4a", 0.212, 0.9115, 0.0408], ["O", "4a", 0.2143, 0.9076, 0.301]], "relaxed_in": "r²SCAN", "starting_structure": "a calculated one from the Materials Project"}, "values": {"refractive_index_at_long_wavelengths": 1.67, "electronic_permittivity": 2.8, "refractive_index_at_589_nm": 1.69, "refractive_index_at_589_nm_by_polarisation": {"along a": 1.69, "along b": 1.7, "along c": 1.69}, "birefringence_at_long_wavelengths": 0.007, "birefringence_at_589_nm": 0.007, "abbe_number": 54, "onset_of_direct_absorption_at_1_per_μm_eV": 5.54, "onset_above_band_gap_eV": 0.16, "onset_of_direct_absorption_at_10_per_μm_eV": 6.83, "direct_absorption_at_589_nm_per_μm": 0, "efficiency_of_an_ideal_solar_cell_0.5_μm_thick_by_direct_absorption_percent": 0.0}, "ground_state": {"method": "r²SCAN", "program": "dft", "energy_above_hull_meV_per_atom": 9, "magnetic_order": "none"}, "notes_on_the_results": {"notes": ["Every transition is moved up by 1.13 eV, which makes the least direct gap 5.39 eV, as in HSE06. That is also its band gap, to within 0.02 eV.", "The transition across r²SCAN's least direct gap, at Γ, is weak: its Kane energy 2|p|²/m is 0.63 eV, as a mean over polarisations (0.00 along a, 0.00 along b and 1.9 along c). That is summed over the 2 transitions within about 0.03 eV of the lowest. The first transition at that point whose mean Kane energy is 1 eV or more lies 0.47 eV higher.", "Some polarisation reaches 1 per μm at 5.43 eV, and at 5.86 eV all of them do, a spread of 0.43 eV. By axis, it is first reached at 5.86 eV along a, 5.54 eV along b and 5.43 eV along c.", "Up to 12 eV, the mean ε₂, smoothed, has a peak of 3.2 at 10.3 eV.", "The onsets share the error of HSE06's gap. In our tests on crystals other than halides to which it gave 4 to 6 eV, HSE06 missed 14 measured band gaps by 0.4 eV on average, nearly always too narrow, and 28 edges of absorption by as much, either way."]}, "run_times": {"this_property": ["HSE06 single point with band energies (72 atoms, 6 k-points, bands at 6 k-points): 92 s on 32 vCPUs (AMD EPYC).", "r²SCAN single point with independent-particle optics, 2 runs (72 atoms, 20 k-points): 73 s (1 k-point for the optics, 179 empty bands) and 22 min (262 empty bands) on 16 vCPUs (AMD EPYC).", "Together these used 6.9 vCPU-hours."]}}